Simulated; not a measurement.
{"formula": "NbPd2Te3", "space_group": "P2_1/m", "property": "band gap", "method": {"name": "HSE06, without phonons or spin–orbit coupling, but for the values that name the coupling", "program": "dft", "known_error": "In our tests HSE06 closed several narrow gaps, of up to 0.3 eV, and an optical one of 0.75 eV. A zero can also be false where the real crystal has a lower symmetry."}, "notes": ["The calculation keeps the crystal's symmetry, so it could miss a gap that needs orbitals or charges to order, or atoms to pair."], "values": {"band_gap_eV": 0.0, "band_gap_with_spin_orbit_eV": 0.0}, "structure": {"cell": {"a": 7.653, "b": 3.798, "c": 10.478, "beta": 104.25}, "sites": [["Pd", "2e", 0.0598, 0.25, 0.4278], ["Pd", "2e", 0.6052, 0.25, 0.0893], ["Nb", "2e", 0.2117, 0.25, 0.7045], ["Te", "2e", 0.5729, 0.25, 0.8218], ["Te", "2e", 0.6975, 0.25, 0.4779], ["Te", "2e", 0.9626, 0.25, 0.1657]], "relaxed_in": "r²SCAN+rVV10", "starting_structure": "a calculated one from the Open Quantum Materials Database"}, "ground_state": {"method": "r²SCAN+rVV10", "program": "dft", "energy_above_hull_meV_per_atom": 13, "band_gap_eV": 0.0, "band_gap_with_spin_orbit_eV": 0.0, "magnetic_order": "none"}, "notes_on_the_results": {"notes": ["When HSE06 is made self-consistent with spin–orbit coupling, there is still no gap."]}, "run_times": {"this_property": ["HSE06 single point with band energies (12 atoms, 70 k-points, bands at 10 k-points): 7.5 min on 16 vCPUs (AMD EPYC).", "HSE06 single point (12 atoms, 70 k-points): 2.3 min on 16 vCPUs (AMD EPYC).", "r²SCAN+SOC single point with band energies (12 atoms, 100 k-points, with a search for the band edges over many further k-points): 44 s on 16 vCPUs (AMD EPYC).", "HSE06+SOC single point with band energies (12 atoms, 70 k-points, bands at 3 k-points): 8.0 min on 16 vCPUs (AMD EPYC).", "r²SCAN single point (12 atoms, 30 k-points): 10 s on 4 vCPUs (AMD EPYC).", "r²SCAN single point (12 atoms, 320 k-points): 18 s on 16 vCPUs (AMD EPYC).", "r²SCAN single point with band energies (12 atoms, 144 k-points, bands at 234 k-points): 23 s on 16 vCPUs (AMD EPYC).", "Together these used 5.1 vCPU-hours."]}}